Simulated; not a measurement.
{"formula": "Y5Zn4Ga", "space_group": "P4/mmm", "property": "electric field gradients and quadrupole couplings", "method": {"name": "r²SCAN", "program": "dft", "known_error": "In our tests on 74 crystals, 83 quadrupole couplings of various elements lay typically 10% from the measured ones, and within 25% four times in five, though small ones can be far off."}, "notes": ["The gradients are for atoms at rest. Vzz is the tensor's principal value of largest size. A coupling is the size of eQVzz/h, for the isotope's tabulated quadrupole moment Q (Stone, IAEA, INDC(NDS)-0833, 2021). A site's number counts its element's sites in the structure's order."], "values": {"sites": {"Y1": {"Vzz_1e21_V_per_m2": 0.13, "asymmetry": 0.0}, "Y2": {"Vzz_1e21_V_per_m2": 0.2, "asymmetry": 0.0}, "Y3": {"Vzz_1e21_V_per_m2": -0.69, "asymmetry": 0.0}, "Zn1": {"Vzz_1e21_V_per_m2": -0.3, "asymmetry": 0.0, "isotope": "67Zn", "quadrupole_coupling_size_MHz": 0.88, "highest_NQR_line_MHz": 0.264}, "Zn2": {"Vzz_1e21_V_per_m2": 1.13, "asymmetry": 0.0, "isotope": "67Zn", "quadrupole_coupling_size_MHz": 3.34, "highest_NQR_line_MHz": 1.0}, "Ga": {"Vzz_1e21_V_per_m2": -2.99, "asymmetry": 0.0, "Vzz_axis": "along c", "isotope": "69Ga", "quadrupole_coupling_size_MHz": 12.4, "highest_NQR_line_MHz": 6.19}}}, "structure": {"cell": {"a": 3.564, "c": 17.866}, "sites": [["Y", "1a", 0, 0, 0], ["Y", "2g", 0, 0, 0.1997], ["Y", "2g", 0, 0, 0.3991], ["Zn", "2h", 0.5, 0.5, 0.1004], ["Zn", "2h", 0.5, 0.5, 0.2982], ["Ga", "1d", 0.5, 0.5, 0.5]], "relaxed_in": "r²SCAN", "starting_structure": "a calculated one from the Alexandria database"}, "ground_state": {"method": "r²SCAN", "program": "dft", "energy_above_hull_meV_per_atom": 17, "magnetic_order": "none"}, "notes_on_the_results": {"notes": ["By Löwdin's projections, Ga's p orbital along the axis of Vzz holds 0.96 electrons, and the two across it 0.80 each on average. These counts move charge from anions to cations, so they compare only between sites with like neighbours, and to about 0.03 electron. In our tests an imbalance of under 0.2 electron followed the gradient poorly.", "At Y1, Y2, Y3, Zn1 and Zn2, a coarser mesh of k-points may change the gradient by up to a quarter, or by 0.04 × 10²¹ V/m² where it is small."]}, "run_times": {"this_property": ["r²SCAN single point with electric field gradients, 2 runs (10 atoms): 10 s (900 k-points) and 14 s (1,734 k-points) on 16 vCPUs (AMD EPYC).", "r²SCAN single point (10 atoms, 392 k-points): 30 s on 4 vCPUs (AMD EPYC).", "Together these used 8.4 vCPU-minutes."]}}